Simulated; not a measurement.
{"formula": "Sc2CoSi", "space_group": "Amm2", "property": "relaxed structure and formation energy", "method": {"name": "r²SCAN", "program": "dft", "known_error": "On magnetic metals in our tests, it missed measured formation enthalpies by 0.08 eV per atom and volumes by 2% on average. Its competing phases and elements may have used any of our builds. Put on one zero, their energies agreed within 0.13 meV per atom in nine of ten, but about one magnetic run in fifty ended in another state."}, "notes": ["A learned potential took the relaxation's first steps, and DFT finished it. No distortion of lower symmetry was looked for, except any that an order of spins or orbitals brings, so the crystal may be unstable against one.", "The hull is built from a list of measured and predicted phases of these elements, in the same method. Most of those were relaxed by a learned potential and then loosely by DFT, which in a few left the potential's cell as it was.", "In our tests the cohesive energies of 22 transition metals missed by 0.4 eV per atom on average, and a compound carries its elements' errors in proportion.", "The states at the Fermi level are averaged over about 0.1 eV.", "A label such as Sc1 counts that element's sites, in the structure's order.", "The formation energy is relative to hcp Sc (ferromagnetic in r²SCAN, unlike the real metal; the moments lower that metal by about 40 meV per Sc atom), ferromagnetic fcc Co (lower in r²SCAN than its usual form) and diamond Si.", "Our list of phases has no other structure of this formula, so none was compared.", "r²SCAN puts the magnetic metals Cr, Fe and Co too low in energy beside many of their compounds, so one that has been made can seem unstable, most of all where that element is among its competing phases. In our tests, the formation energies of CoSb, Co₂P, Zr₂Co, HfCo₂, FeGe, FeSi and Cr₃Si lay about 0.1 to 0.2 eV per atom above measured ones, but those of Pt's alloys with Cr or Fe (CrPt₃, FePt, FePt₃ and Fe₃Pt) lay about as far below.", "r²SCAN can give a metal moments that are too large, or that the real one lacks, and can choose the wrong order."], "structure": {"cell": {"a": 4.012, "b": 3.426, "c": 10.127}, "sites": [["Sc", "2a", 0, 0, 0], ["Sc", "2b", 0.5, 0, 0.2912], ["Co", "2a", 0, 0, 0.7111], ["Si", "2b", 0.5, 0, 0.578]], "relaxed_in": "r²SCAN", "before_relaxation": {"source": "a calculated one from the Alexandria database", "space_group": "Amm2", "cell": {"a": 3.951, "b": 3.521, "c": 9.992}, "sites": [["Sc", "2a", 0, 0, 0], ["Sc", "2b", 0.5, 0, 0.2879], ["Co", "2a", 0, 0, 0.7089], ["Si", "2b", 0.5, 0, 0.5761]]}}, "values": {"formation_energy_eV_per_atom": -0.538, "energy_above_hull_meV_per_atom": 110, "cohesive_energy_eV_per_atom": 4.9, "band_gap_eV": 0.0, "states_at_fermi_level_per_eV_per_atom": 0.59, "unenhanced_sommerfeld_coefficient_mJ_per_K2_per_mol_of_atoms": 1.39, "density_g_per_cm3": 4.22, "volume_Å3_per_atom": 17.4, "magnetic_order": "antiferromagnetic", "kind_of_order_is_decided_in_this_method": true, "net_moment_μB_per_formula_unit": 0.0, "dimensions_of_bonding": 3, "is_polar": true, "nearest_neighbours_Å": {"Co–Si": 2.42, "Sc–Co": 2.74, "Sc–Si": 2.75}, "neighbours": {"Sc1": "3 Co (2 at 2.74 and 1 at 2.93 Å), 4 Si at 2.75 Å and 6 Sc (4 at 3.38 and 2 at 3.43 Å)", "Sc2": "3 Si (2 at 2.76 and 1 at 2.90 Å), 4 Co at 2.76 Å and 6 Sc (4 at 3.38 and 2 at 3.43 Å)", "Co": "2 Si at 2.42 Å (112° apart) and 7 Sc (2 at 2.74, 4 at 2.76 and 1 at 2.93 Å)", "Si": "2 Co at 2.42 Å (112° apart) and 7 Sc (4 at 2.75, 2 at 2.76 and 1 at 2.90 Å)"}, "shortest_distances_of_other_pairs_Å": {"Co–Co": 3.43, "Si–Si": 3.43}, "lowest_mixture_of_other_formulas": [{"formula": "Sc5Si3", "space_group": "P6_3/mcm", "share_of_atoms": 0.4, "formation_energy_eV_per_atom": -0.81, "structure_is_from": "the Materials Project"}, {"formula": "ScCo", "space_group": "Pm-3m", "share_of_atoms": 0.3, "formation_energy_eV_per_atom": -0.295, "structure_is_from": "the Materials Project"}, {"formula": "ScCoSi", "space_group": "Pnma", "share_of_atoms": 0.3, "formation_energy_eV_per_atom": -0.785, "structure_is_from": "the Materials Project"}], "energy_above_that_mixture_meV_per_atom": 110}, "run_times": {"relaxation_and_ground_state": ["The learned potential PET-OMat, first guess at the structure, which DFT may not use (4 atoms): 9 s on 4 vCPUs (AMD EPYC).", "r²SCAN single point, 9 runs: from 7 s (4 atoms, 144 k-points, spin-polarised) to 27 s (8 atoms, 324 k-points, spin-polarised, light settings) on 4 vCPUs (AMD EPYC), summing to 2.5 min.", "r²SCAN single point, 6 runs (spin-polarised): from 13 s (8 atoms, 336 k-points, light settings) to 38 s (16 atoms, 192 k-points, light settings) on 16 vCPUs, summing to 2.4 min.", "r²SCAN relaxation, 4 runs (spin-polarised): from 12 s (4 atoms, 540 k-points, 5 steps) to 43 s (8 atoms, 1,650 k-points, 4 steps) on 16 vCPUs (AMD EPYC), summing to 2.0 min.", "r²SCAN single point with band energies (8 atoms, 1,650 k-points, bands at 294 k-points, spin-polarised): 37 s on 16 vCPUs (AMD EPYC).", "Together these used 90 vCPU-minutes."]}}